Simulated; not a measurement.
{"formula": "Zr4GeP", "space_group": "P4/mcc", "property": "plasma frequency and Fermi velocity", "method": {"name": "r²SCAN", "program": "The DFT code and BoltzTraP2 26.3.1", "known_error": "In our tests on 28 metals, its plasma frequencies missed the measured ones by 13% in the median and were mostly too high, most of all in the magnets Fe and FeSn, at 1.7 and 2.6 times the measured."}, "notes": ["BoltzTraP2 interpolated the bands from 236 irreducible k-points. The sums over the Fermi surface are at 300 K, without spin–orbit coupling. The plasma frequency is Drude's, unscreened. All electrons are taken to have one mean free path λ, which isn't calculated. Correlations that make electrons heavier are left out."], "structure": {"cell": {"a": 6.541, "c": 5.394}, "sites": [["Zr", "8m", 0.1644, 0.3465, 0], ["Ge", "2a", 0, 0, 0.25], ["P", "2c", 0.5, 0.5, 0.25]], "relaxed_in": "r²SCAN", "starting_structure": "a calculated one from the Alexandria database"}, "values": {"plasma_frequency_eV": 3.32, "rms_fermi_velocity_1e5_m_per_s": 4.94, "resistivity_times_mean_free_path_1e-16_ohm_m2": 24.2, "lowest_plasma_frequency_eV": 1.83, "highest_plasma_frequency_eV": 5.13, "resistivity_times_mean_free_path_along_best_axis_1e-16_ohm_m2": 11.1, "resistivity_times_mean_free_path_along_worst_axis_1e-16_ohm_m2": 58.5}, "ground_state": {"method": "r²SCAN", "program": "dft", "energy_above_hull_meV_per_atom": 16, "magnetic_order": "none"}, "notes_on_the_results": {"notes": ["The plasma frequency is 1.83 eV in the ab plane and 5.13 along c, with a root mean square of 3.32. On their own k-mesh, these sums have 0.33 states per eV and atom at the Fermi level.", "The resistivity times λ is 58.5 × 10⁻¹⁶ Ω m² in the ab plane and 11.1 along c, with a harmonic mean of 24.2."]}, "run_times": {"this_property": ["r²SCAN single point with band energies (12 atoms, 180 k-points, bands at 42 k-points): 22 s on 4 vCPUs (AMD EPYC).", "r²SCAN single point with band energies, 4 runs (12 atoms, 180 k-points): from 11 s (bands at 100 k-points) to 20 s (bands at 320 k-points) on 16 vCPUs (AMD EPYC), summing to 63 s.", "BoltzTraP2, band interpolation and Boltzmann transport, 3 runs (12 atoms, 7 bands): from 4 s (100 irreducible k-points) to 5 s (236 irreducible k-points) on 4 vCPUs (AMD EPYC), summing to 14 s.", "Together these used 19 vCPU-minutes."]}}